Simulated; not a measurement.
{"formula": "LiHgPd2F8", "space_group": "C2/m", "property": "relaxed structure and formation energy", "method": {"name": "r²SCAN", "program": "dft", "known_error": "On oxides and halides in our tests, it missed measured formation enthalpies by 0.07 eV per atom and volumes by 1% on average. Its competing phases and elements may have used any of our builds. Put on one zero, their energies agreed within 0.13 meV per atom in nine of ten, but about one magnetic run in fifty ended in another state."}, "notes": ["A learned potential took the relaxation's first steps, and DFT finished it. No distortion of lower symmetry was looked for, except any that an order of spins or orbitals brings, so the crystal may be unstable against one.", "The values with spin–orbit coupling rest on a further run, with no atom moved and the spins started along c. All the others leave it out.", "The hull is built from a list of measured and predicted phases of these elements, in the same method. Most of those were relaxed by a learned potential and then loosely by DFT, which in a few left the potential's cell as it was.", "In our tests the cohesive energies of 22 transition metals missed by 0.4 eV per atom on average, and a compound carries its elements' errors in proportion.", "A label such as F1 counts that element's sites, in the structure's order.", "The formation energy is relative to bcc Li, solid Hg, fcc Pd (ferromagnetic in r²SCAN, unlike the real metal; the moments lower that metal by about 10 meV per Pd atom) and F₂ molecules.", "Our list of phases has no other structure of this formula, so none was compared.", "Its gap is called direct or indirect in the zone of the magnetic cell, which is twice as large as the crystal's primitive cell and folds its bands.", "r²SCAN can choose the wrong magnetic order, or give one to a crystal that really has none."], "caution": "Some of these results are doubtful; see the notes after them.", "values": {"formation_energy_eV_per_atom": -1.734, "energy_above_hull_meV_per_atom": 60, "cohesive_energy_eV_per_atom": 3.17, "band_gap_eV": 0.26, "gap_is_direct": true, "least_direct_gap_eV": 0.26, "density_g_per_cm3": 5.93, "volume_Å3_per_atom": 13.36, "magnetic_order": "antiferromagnetic", "kind_of_order_is_decided_in_this_method": false, "net_moment_μB_per_formula_unit": 0.0, "formation_energy_with_spin_orbit_eV_per_atom": -1.731, "band_gap_with_spin_orbit_eV": 0.26, "dimensions_of_bonding": 3, "is_polar": false, "nearest_neighbours_Å": {"Pd–F": 1.96, "Li–F": 2.05, "Hg–F": 2.25}, "neighbours": {"Li": "6 F (2 at 2.05 and 4 at 2.10 Å) [LiF₆ octahedron, angles 77 to 103°]", "Hg": "6 F (2 at 2.25 and 4 at 2.32 Å) [HgF₆ octahedron, angles 69 to 111°]", "Pd": "6 F (4 at 1.96 to 1.99 and 2 at 2.41 to 2.48 Å) [PdF₄ square]", "F1": "2 Pd at 1.96 and 2.41 Å and 1 Li at 2.05 Å", "F2": "2 Pd at 1.99 and 2.48 Å and 1 Hg at 2.25 Å", "F3": "1 Pd at 1.97 Å, 1 Li at 2.10 Å and 1 Hg at 2.32 Å"}, "shortest_distances_of_other_pairs_Å": {"Pd–Pd": 3.35, "Li–Hg": 3.55, "Li–Pd": 3.66, "Hg–Pd": 3.78}, "lowest_mixture_of_other_formulas": [{"formula": "PdF2", "space_group": "Pa-3", "share_of_atoms": 0.375, "formation_energy_eV_per_atom": -1.412, "structure_is_from": "the Materials Project"}, {"formula": "Li2PdF6", "space_group": "P4_2/mnm", "share_of_atoms": 0.375, "formation_energy_eV_per_atom": -2.296, "structure_is_from": "the Materials Project"}, {"formula": "HgF2", "space_group": "Fm-3m", "share_of_atoms": 0.25, "formation_energy_eV_per_atom": -1.614, "structure_is_from": "the Materials Project"}], "energy_above_that_mixture_meV_per_atom": 60}, "structure": {"cell": {"a": 6.908, "b": 6.549, "c": 7.109, "beta": 94.3}, "sites": [["Li", "2a", 0, 0, 0], ["Hg", "2c", 0, 0, 0.5], ["Pd", "4i", 0.4899, 0, 0.2347], ["F", "4i", 0.2973, 0, 0.0184], ["F", "4i", 0.3269, 0, 0.5346], ["F", "8j", 0.0071, 0.1998, 0.7702]], "relaxed_in": "r²SCAN", "before_relaxation": {"source": "a calculated one from the Alexandria database", "space_group": "C2/m", "cell": {"a": 7.084, "b": 6.684, "c": 7.218, "beta": 94.84}, "sites": [["Li", "2a", 0, 0, 0], ["Hg", "2c", 0, 0, 0.5], ["Pd", "4i", 0.4924, 0, 0.2362], ["F", "4i", 0.3008, 0, 0.0189], ["F", "4i", 0.326, 0, 0.532], ["F", "8j", 0.0051, 0.2007, 0.7692]]}}, "notes_on_the_results": {"notes": ["The lowest orders that were compared lie within 1 meV per magnetic atom of each other, so in this method the crystal would order only below about 10 K, if at all, unless other pairs of spins couple more strongly.", "Through its 6 F, Li shares edges with 2 Hg, and corners with 8 Pd. Through its 6 F, Hg shares edges with 2 Li, and corners with 8 Pd. Through its 6 F, Pd shares edges with 2 Pd, and corners with 4 Li and 4 Hg.", "The PdF₂ in the mixture lies 2 meV per atom below its usual form, which is in space group P4_2/mnm (COD 2310524).", "The magnetic order is undecided, since the lowest states are too close to rank with confidence.", "The gap depends on the order: in r²SCAN and on the same k-points, another state, with a net moment of 1.0 μB per formula unit, has a gap that is 0.07 eV narrower.", "Spin–orbit coupling changes the gap by at most a third, and on average narrows the direct gaps by under a third of the least one, so the bands are taken not to be inverted by it.", "Without a U, the gap in r²SCAN of a compound with moments on an open d shell can be several times too narrow."]}, "run_times": {"relaxation_and_ground_state": ["The learned potential PET-MAD, first guess at the structure, which DFT may not use (12 atoms): 8 s on 4 vCPUs (AMD EPYC).", "r²SCAN single point, 7 runs (12 atoms): from 7 s (108 k-points, light settings) to 16 s (108 k-points, spin-polarised, light settings) on 4 vCPUs (Intel Xeon), summing to 87 s.", "r²SCAN single point, 15 runs (spin-polarised): from 7 s (24 atoms, 60 k-points, light settings) to 23 s (24 atoms, 128 k-points) on 16 vCPUs, summing to 2.9 min.", "r²SCAN relaxation (12 atoms, 108 k-points, spin-polarised, 8 steps): 21 s on 16 vCPUs (Intel Xeon).", "r²SCAN single point with band energies, 3 runs (24 atoms, spin-polarised): from 13 s (36 k-points, bands at 13 k-points) to 72 s (128 k-points, bands at 214 k-points) on 16 vCPUs (Intel Xeon), summing to 2.0 min.", "r²SCAN+SOC single point with band energies, 2 runs (24 atoms, 36 k-points): 39 s (bands at 13 k-points) and 68 s (with a search for the band edges over many further k-points) on 16 vCPUs (Intel Xeon).", "Together these used 2.0 vCPU-hours."]}}